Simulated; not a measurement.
{"series": "The Al–La system: Hall coefficients", "what_changes": "the structure, and the share of La where the formulas differ", "about": "These values are gathered from the members' own records, and the series may have further members that aren't given here. A pair of members is compared in the methods that have both. The methods disagree on it if two put it in opposite orders, each by more than any stated margin, and it's otherwise too close to tell if one is within that margin. Signs are counted likewise. A percentage is null where the mean size is within the margin. Agreement between methods doesn't show that they're right.", "quantities": [{"quantity": "the mean weak-field Hall coefficient at 295 K, for equal mean free paths, in 1e-10 m³/C", "methods_and_checks": ["Plane-wave PAW DFT, on perfect crystals at zero pressure, some of which may really be disordered, or stable only at another pressure or temperature. The main method is r²SCAN. Every method takes the main one's 0 K lattice. The transport is semiclassical, and the scattering isn't calculated: all states are assumed to have equal paths. The mean is a third of the Hall tensor's trace, and is negative for electrons. Our Hall coefficients missed their lab check, which was fixed beforehand for equal paths. In 15 nonmagnetic compounds at room temperature, two of them silicides and none an aluminide, the main method's differed from the measured ones by a median 59%, with one sign wrong, and 5 of 14 elements' signs were wrong too. For equal times the compounds' differed by 57%, with no sign wrong. With the phonons' own scattering they differed by 39%, with no sign wrong, in the 14 that gave a value. Most of the measurements are of films or were read off figures, and three doubtful ones were left out. Other studies of three of our worst misses, which we looked for only afterwards, differ from those used by up to tenfold and lie nearer to ours, so these figures may overstate our errors up to twofold."], "members": [{"member": "LaAl4 (I4/mmm)", "r²SCAN": 2.73, "PBEsol": 2.57, "LAK": 2.86, "HSE06": 2.81, "r²SCAN with spin–orbit coupling": 2.91}, {"member": "La3Al11 (Immm)", "note": "The mean Hall coefficient's sign depends on the scattering: r²SCAN's for equal paths is the opposite of that for equal times, and so may be wrong. In r²SCAN its bands' parts of the mean Hall coefficient for equal paths nearly cancel, so unequal scattering could change even its sign. In LAK the Hall tensor's terms change sharply with energy, which our row of energies may not resolve, so at 295 K it may be 10% off or more.", "r²SCAN": -1.03, "PBEsol": -2.42, "LAK": -0.44, "HSE06": -0.983, "r²SCAN with spin–orbit coupling": -0.929}, {"member": "LaAl3 (P6_3/mmc)", "note": "The mean Hall coefficient's sign depends on the scattering: r²SCAN's for equal paths is the opposite of that for equal times, and so may be wrong. In r²SCAN its bands' parts of the mean Hall coefficient for equal paths nearly cancel, so unequal scattering could change even its sign. In r²SCAN its ρλ differs 3-fold between directions, so a polycrystal's Hall coefficient can lie far from this mean.", "r²SCAN": -1.43, "PBEsol": -1.67, "LAK": -1.21, "HSE06": -1.43, "r²SCAN with spin–orbit coupling": -1.34}, {"member": "Al2La (Fd-3m)", "note": "In HSE06 the program warned of a possible lower state, with a gap or unpaired spins, though true metals can get that warning too. None was searched for.", "r²SCAN": 3.92, "PBEsol": 1.88, "LAK": 5.04, "HSE06": 3.89, "r²SCAN with spin–orbit coupling": 3.68}, {"member": "LaAl (Cmcm)", "note": "In r²SCAN its bands' parts of the mean Hall coefficient for equal paths nearly cancel, so unequal scattering could change even its sign. In r²SCAN its ρλ differs 2.1-fold between directions, so a polycrystal's Hall coefficient can lie far from this mean.", "r²SCAN": -4.05, "PBEsol": -2.56, "LAK": -4.11, "HSE06": -5.58, "r²SCAN with spin–orbit coupling": -4.6}, {"member": "La3Al (P6_3/mmc)", "note": "In HSE06 the program warned of a possible lower state, with a gap or unpaired spins, though true metals can get that warning too. None was searched for. For a field along at least one axis, the Hall coefficient's sign depends on the scattering.", "r²SCAN": -1.07, "PBEsol": -1.38, "LAK": -0.853, "HSE06": -1.03, "r²SCAN with spin–orbit coupling": -1.07}, {"member": "La3Al (Pm-3m)", "note": "In HSE06 the program warned of a possible lower state, with a gap or unpaired spins, though true metals can get that warning too. None was searched for. Its lattice has imaginary harmonic phonons at 295 K in r²SCAN, of up to 5.2i meV. Whether the real crystal keeps this structure wasn't calculated. In r²SCAN the program warned that its phonons hadn't converged with their meshes.", "r²SCAN": -1.04, "PBEsol": -0.721, "LAK": -1.07, "HSE06": -0.299, "r²SCAN with spin–orbit coupling": -1.11}], "agreement": {"margin": 0.05, "all methods": {"on_each_member's_sign": {"agree": 7, "disagree": 0}, "on_each_pair's_order": {"agree": 16, "disagree": 5}}, "PBEsol against r²SCAN": {"on_each_member's_sign": {"agree": 7, "disagree": 0}, "on_each_pair's_order": {"agree": 16, "disagree": 2, "too_close_to_tell": 3}, "mean_difference": -0.333, "mean_absolute_difference_as_percent_of_the_mean_size": 39.0, "mean_absolute_difference_in_changes_between_members_as_percent_of_their_mean_size": 43.9}, "LAK against r²SCAN": {"on_each_member's_sign": {"agree": 7, "disagree": 0}, "on_each_pair's_order": {"agree": 18, "disagree": 0, "too_close_to_tell": 3}, "mean_difference": 0.312, "mean_absolute_difference_as_percent_of_the_mean_size": 15.5, "mean_absolute_difference_in_changes_between_members_as_percent_of_their_mean_size": 15.1}, "HSE06 against r²SCAN": {"on_each_member's_sign": {"agree": 7, "disagree": 0}, "on_each_pair's_order": {"agree": 18, "disagree": 0, "too_close_to_tell": 3}, "mean_difference": -0.0931, "mean_absolute_difference_as_percent_of_the_mean_size": 16.2, "mean_absolute_difference_in_changes_between_members_as_percent_of_their_mean_size": 21.9}, "r²SCAN with spin–orbit coupling against r²SCAN": {"on_each_member's_sign": {"agree": 7, "disagree": 0}, "on_each_pair's_order": {"agree": 18, "disagree": 0, "too_close_to_tell": 3}, "mean_difference": -0.0699, "mean_absolute_difference_as_percent_of_the_mean_size": 8.1, "mean_absolute_difference_in_changes_between_members_as_percent_of_their_mean_size": 9.4}}}, {"quantity": "the mean weak-field Hall coefficient at 295 K, for equal relaxation times, in 1e-10 m³/C", "methods_and_checks": ["Plane-wave PAW DFT, on perfect crystals at zero pressure, some of which may really be disordered, or stable only at another pressure or temperature. The main method is r²SCAN. Every method takes the main one's 0 K lattice. The transport is semiclassical, and the scattering isn't calculated: all states are assumed to have equal times. The mean is a third of the Hall tensor's trace, and is negative for electrons. Our Hall coefficients missed their lab check, which was fixed beforehand for equal paths. In 15 nonmagnetic compounds at room temperature, two of them silicides and none an aluminide, the main method's differed from the measured ones by a median 59%, with one sign wrong, and 5 of 14 elements' signs were wrong too. For equal times the compounds' differed by 57%, with no sign wrong. With the phonons' own scattering they differed by 39%, with no sign wrong, in the 14 that gave a value. Most of the measurements are of films or were read off figures, and three doubtful ones were left out. Other studies of three of our worst misses, which we looked for only afterwards, differ from those used by up to tenfold and lie nearer to ours, so these figures may overstate our errors up to twofold."], "members": [{"member": "LaAl4 (I4/mmm)", "r²SCAN": 4.02, "PBEsol": 3.35, "LAK": 4.48, "HSE06": 4.03, "r²SCAN with spin–orbit coupling": 4.19}, {"member": "La3Al11 (Immm)", "note": "The mean Hall coefficient's sign depends on the scattering: r²SCAN's for equal paths is the opposite of that for equal times, and so may be wrong. In r²SCAN its bands' parts of the mean Hall coefficient for equal paths nearly cancel, so unequal scattering could change even its sign. In LAK the Hall tensor's terms change sharply with energy, which our row of energies may not resolve, so at 295 K it may be 10% off or more.", "r²SCAN": 0.1, "PBEsol": -1.04, "LAK": 1.17, "HSE06": 0.095, "r²SCAN with spin–orbit coupling": -0.004}, {"member": "LaAl3 (P6_3/mmc)", "note": "The mean Hall coefficient's sign depends on the scattering: r²SCAN's for equal paths is the opposite of that for equal times, and so may be wrong. In r²SCAN its bands' parts of the mean Hall coefficient for equal paths nearly cancel, so unequal scattering could change even its sign. In r²SCAN its ρλ differs 3-fold between directions, so a polycrystal's Hall coefficient can lie far from this mean.", "r²SCAN": 4.18, "PBEsol": 4.1, "LAK": 4.46, "HSE06": 4.71, "r²SCAN with spin–orbit coupling": 4.25}, {"member": "Al2La (Fd-3m)", "note": "In HSE06 the program warned of a possible lower state, with a gap or unpaired spins, though true metals can get that warning too. None was searched for.", "r²SCAN": 3.27, "PBEsol": 2.17, "LAK": 4.0, "HSE06": 3.5, "r²SCAN with spin–orbit coupling": 2.74}, {"member": "LaAl (Cmcm)", "note": "In r²SCAN its bands' parts of the mean Hall coefficient for equal paths nearly cancel, so unequal scattering could change even its sign. In r²SCAN its ρλ differs 2.1-fold between directions, so a polycrystal's Hall coefficient can lie far from this mean.", "r²SCAN": -5.72, "PBEsol": -1.88, "LAK": -7.48, "HSE06": -5.3, "r²SCAN with spin–orbit coupling": -6.84}, {"member": "La3Al (P6_3/mmc)", "note": "In HSE06 the program warned of a possible lower state, with a gap or unpaired spins, though true metals can get that warning too. None was searched for. For a field along at least one axis, the Hall coefficient's sign depends on the scattering.", "r²SCAN": -0.944, "PBEsol": -1.06, "LAK": -0.831, "HSE06": -1.06, "r²SCAN with spin–orbit coupling": -1.02}, {"member": "La3Al (Pm-3m)", "note": "In HSE06 the program warned of a possible lower state, with a gap or unpaired spins, though true metals can get that warning too. None was searched for. Its lattice has imaginary harmonic phonons at 295 K in r²SCAN, of up to 5.2i meV. Whether the real crystal keeps this structure wasn't calculated. In r²SCAN the program warned that its phonons hadn't converged with their meshes.", "r²SCAN": -0.788, "PBEsol": -0.27, "LAK": -1.16, "HSE06": -0.166, "r²SCAN with spin–orbit coupling": -0.751}], "agreement": {"margin": 0.05, "all methods": {"on_each_member's_sign": {"agree": 6, "disagree": 1}, "on_each_pair's_order": {"agree": 17, "disagree": 2, "too_close_to_tell": 2}}, "PBEsol against r²SCAN": {"on_each_member's_sign": {"agree": 6, "disagree": 1}, "on_each_pair's_order": {"agree": 19, "disagree": 1, "too_close_to_tell": 1}, "mean_difference": 0.179, "mean_absolute_difference_as_percent_of_the_mean_size": 39.2, "mean_absolute_difference_in_changes_between_members_as_percent_of_their_mean_size": 43.0}, "LAK against r²SCAN": {"on_each_member's_sign": {"agree": 7, "disagree": 0}, "on_each_pair's_order": {"agree": 19, "disagree": 1, "too_close_to_tell": 1}, "mean_difference": 0.0744, "mean_absolute_difference_as_percent_of_the_mean_size": 25.2, "mean_absolute_difference_in_changes_between_members_as_percent_of_their_mean_size": 25.3}, "HSE06 against r²SCAN": {"on_each_member's_sign": {"agree": 7, "disagree": 0}, "on_each_pair's_order": {"agree": 21, "disagree": 0}, "mean_difference": 0.242, "mean_absolute_difference_as_percent_of_the_mean_size": 10.2, "mean_absolute_difference_in_changes_between_members_as_percent_of_their_mean_size": 8.5}, "r²SCAN with spin–orbit coupling against r²SCAN": {"on_each_member's_sign": {"agree": 6, "disagree": 0, "too_close_to_tell": 1}, "on_each_pair's_order": {"agree": 21, "disagree": 0}, "mean_difference": -0.222, "mean_absolute_difference_as_percent_of_the_mean_size": 11.1, "mean_absolute_difference_in_changes_between_members_as_percent_of_their_mean_size": 11.9}}}, {"quantity": "the transverse magnetoresistance at 295 K, in 10 T and for a path of 10 nm, in %", "methods_and_checks": ["Plane-wave PAW DFT, on perfect crystals at zero pressure, some of which may really be disordered, or stable only at another pressure or temperature. The main method is r²SCAN. Every method takes the main one's 0 K lattice. The transport is semiclassical, and the scattering isn't calculated: all states are assumed to have equal paths. It's a mean over three axes at right angles, and has no lab check."], "members": [{"member": "LaAl4 (I4/mmm)", "r²SCAN": 1.7, "PBEsol": 1.6, "LAK": 1.6, "HSE06": 1.6, "r²SCAN with spin–orbit coupling": 1.6}, {"member": "La3Al11 (Immm)", "r²SCAN": 6.7, "PBEsol": 7.0, "LAK": 6.7, "HSE06": 6.7, "r²SCAN with spin–orbit coupling": 6.3}, {"member": "LaAl3 (P6_3/mmc)", "r²SCAN": 3.3, "PBEsol": 3.3, "LAK": 3.4, "HSE06": 3.5, "r²SCAN with spin–orbit coupling": 3.2}, {"member": "Al2La (Fd-3m)", "note": "In HSE06 the program warned of a possible lower state, with a gap or unpaired spins, though true metals can get that warning too. None was searched for.", "r²SCAN": 1.8, "PBEsol": 1.8, "LAK": 1.8, "HSE06": 1.8, "r²SCAN with spin–orbit coupling": 1.7}, {"member": "LaAl (Cmcm)", "r²SCAN": 5.5, "PBEsol": 5.9, "LAK": 5.7, "HSE06": 6.8, "r²SCAN with spin–orbit coupling": 5.2}, {"member": "La3Al (P6_3/mmc)", "note": "In HSE06 the program warned of a possible lower state, with a gap or unpaired spins, though true metals can get that warning too. None was searched for.", "r²SCAN": 3.0, "PBEsol": 3.2, "LAK": 2.9, "HSE06": 2.6, "r²SCAN with spin–orbit coupling": 4.0}, {"member": "La3Al (Pm-3m)", "note": "In HSE06 the program warned of a possible lower state, with a gap or unpaired spins, though true metals can get that warning too. None was searched for. Its lattice has imaginary harmonic phonons at 295 K in r²SCAN, of up to 5.2i meV. Whether the real crystal keeps this structure wasn't calculated. In r²SCAN the program warned that its phonons hadn't converged with their meshes.", "r²SCAN": 1.8, "PBEsol": 1.9, "LAK": 1.6, "HSE06": 1.7, "r²SCAN with spin–orbit coupling": 1.7}], "agreement": {"margin": 0.01, "all methods": {"on_each_member's_sign": {"agree": 7, "disagree": 0}, "on_each_pair's_order": {"agree": 17, "disagree": 3, "too_close_to_tell": 1}}, "PBEsol against r²SCAN": {"on_each_member's_sign": {"agree": 7, "disagree": 0}, "on_each_pair's_order": {"agree": 20, "disagree": 0, "too_close_to_tell": 1}, "mean_difference": 0.129, "mean_absolute_difference_as_percent_of_the_mean_size": 4.6, "mean_absolute_difference_in_changes_between_members_as_percent_of_their_mean_size": 9.6}, "LAK against r²SCAN": {"on_each_member's_sign": {"agree": 7, "disagree": 0}, "on_each_pair's_order": {"agree": 19, "disagree": 0, "too_close_to_tell": 2}, "mean_difference": -0.0143, "mean_absolute_difference_as_percent_of_the_mean_size": 2.9, "mean_absolute_difference_in_changes_between_members_as_percent_of_their_mean_size": 7.1}, "HSE06 against r²SCAN": {"on_each_member's_sign": {"agree": 7, "disagree": 0}, "on_each_pair's_order": {"agree": 19, "disagree": 1, "too_close_to_tell": 1}, "mean_difference": 0.129, "mean_absolute_difference_as_percent_of_the_mean_size": 8.8, "mean_absolute_difference_in_changes_between_members_as_percent_of_their_mean_size": 24.3}, "r²SCAN with spin–orbit coupling against r²SCAN": {"on_each_member's_sign": {"agree": 7, "disagree": 0}, "on_each_pair's_order": {"agree": 19, "disagree": 1, "too_close_to_tell": 1}, "mean_difference": -0.0143, "mean_absolute_difference_as_percent_of_the_mean_size": 8.8, "mean_absolute_difference_in_changes_between_members_as_percent_of_their_mean_size": 19.2}}}]}